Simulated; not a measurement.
{"formula": "CaTe", "space_group": "Fm-3m", "property": "surface energy and band edges", "of": {"face": "(2 1 0)", "termination": "half a plane of CaTe, with CaTe at 1.42 Å beneath it as cut"}, "method": {"name": "r²SCAN+rVV10 on a slab, with HSE06 for the band edges that are marked so", "program": "dft", "known_error": "In our tests on ten faces, ionisation energies were on average 0.4 eV off in HSE06 and 0.8 in r²SCAN, and up to 1.1 and 1.7 too low (MgO), and seven faces' affinities 0.3 and 0.4 eV off on average, and up to 0.9 and 1.2; the surface energy is untested."}, "notes": ["The cut leaves half of one plane on each side, and a face that ends in a whole plane can have very different values.", "The cut breaks 13.3 Ca–Te (3.17 Å) bonds per nm², for the two new faces together.", "The slab is bare and stoichiometric. A learned potential (PET-OMat) chose its cut and starting positions, from which r²SCAN+rVV10 relaxed it, with its middle held. A reconstruction may have been missed.", "The remaining notes are on the crystal's structure and ground state.", "The gap in r²SCAN+rVV10 is typically 20 to 30% too narrow, by our tests.", "With spin–orbit coupling a gap in r²SCAN+rVV10 is usually too narrow, so it needn't be nearer the real one than the gap without."], "caution": "The crystal's structure or ground state is in some doubt; see the notes after the results.", "structure": {"cell": {"a": 6.347}, "sites": [["Ca", "4a", 0, 0, 0], ["Te", "4b", 0.5, 0.5, 0.5]], "relaxed_in": "r²SCAN+rVV10", "starting_structure": "a measured one from the Crystallography Open Database", "slab": {"atoms": 60, "thickness_A": 21.3, "surface_cell": {"a": 6.35, "b": 14.19, "gamma": 90.0}}}, "values": {"surface_energy_J_per_m2": 0.69, "ionisation_energy_eV": 4.83, "electron_affinity_eV": 2.95, "ionisation_energy_hse06_eV": 5.01, "electron_affinity_hse06_eV": 2.73, "gap_at_face_eV": 1.88, "tensile_surface_stress_averaged_over_directions_N_per_m": 0.5, "outer_atoms_move_out_from_slab_middle_A": {"Ca": -0.19, "Te": 0.09}}, "measured": ["Measured on CaTe (Fm-3m): electron affinity 3.53 eV (temperature dependence of conductivity and thermionic emission)."], "ground_state": {"method": "r²SCAN+rVV10", "program": "dft", "energy_above_hull_meV_per_atom": 0, "magnetic_order": "none"}, "notes_on_the_results": {"notes": ["The values leave out spin–orbit coupling, which takes the crystal's gap from 1.88 to 1.60 eV, and can move both band edges.", "Another cut of this face gives 0.67 J/m².", "The remaining notes are on the crystal's structure and ground state.", "Learned potentials relaxed some other structures of this formula and put them higher, and DFT didn't calculate them, so one may still be lower."]}, "run_times": {"this_property": ["The learned potential PET-OMat, first guess at the structure, which DFT may not use (2 atoms): 15 s on 4 vCPUs (AMD EPYC).", "The learned potential PET-OMat, screening and relaxations of candidate slabs, 3 runs (at most 128 atoms): from 20 s (1 face) to 44 s (8 faces) on 16 vCPUs, summing to 89 s.", "r²SCAN+rVV10 relaxation in a fixed cell (10 atoms, 16 k-points, cell with vacuum, 4 steps): 21 s on 4 vCPUs (Intel Xeon Platinum 8124M).", "r²SCAN+rVV10 single point, 2 runs: 3 s (2 atoms, 200 k-points) and 13 s (10 atoms, 25 k-points, cell with vacuum) on 4 vCPUs.", "r²SCAN+rVV10 relaxation in a fixed cell (14 atoms, 16 k-points, cell with vacuum, 3 steps): 19 s on 4 vCPUs (Intel Xeon).", "r²SCAN+rVV10 relaxation in a fixed cell, 8 runs (cell with vacuum): from 5 s (14 atoms, 12 k-points, 4 steps) to 57 s (60 atoms, 6 k-points, 5 steps) on 16 vCPUs (AMD EPYC), summing to 3.1 min.", "r²SCAN+rVV10 single point, 11 runs: from 8 s (2 atoms, 220 k-points) to 85 s (20 atoms, 20 k-points, cell with vacuum) on 4 vCPUs (Intel Xeon), summing to 4.8 min.", "r²SCAN+rVV10 single point, 7 runs (cell with vacuum): from 12 s (22 atoms, 16 k-points) to 2.1 min (60 atoms, 8 k-points) on 16 vCPUs, summing to 4.1 min.", "r²SCAN+rVV10 single point with band energies, 5 runs (cell with vacuum): from 8 s (14 atoms, 25 k-points, bands at 23 k-points) to 4.0 min (60 atoms, 8 k-points, bands at 14 k-points) on 16 vCPUs, summing to 5.7 min.", "r²SCAN+rVV10 single point with band energies (2 atoms, 5×5×5 k-mesh, bands at 1 k-point): 4 s on 4 vCPUs (Intel Xeon).", "HSE06 single point with band energies (2 atoms, 5×5×5 k-mesh, bands at 1 k-point): 12 s on 16 vCPUs (Intel Xeon).", "HSE06 single point, 5 runs (cell with vacuum): from 5 s (10 atoms, 9 k-points) to 49 s (22 atoms, 4 k-points) on 16 vCPUs, summing to 2.8 min.", "Together these used 5.0 vCPU-hours.", "These runs were for 5 cuts of its faces together."]}}